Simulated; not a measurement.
{"formula": "Rh", "space_group": "Fm-3m", "property": "a calculation that gave no result", "of": {"calculation": "a search for hops corrected by DFT", "settings": {"ion": "Rh", "by": "interstitial", "directions": 1}}, "method": {"name": "a search for hops corrected by DFT, for the crystal as relaxed in r²SCAN", "program": "UPET 0.3.1, and the DFT code"}, "caution": "The crystal's structure or ground state is in some doubt; see the notes after the results.", "structure": {"cell": {"a": 3.8}, "sites": [["Rh", "4a", 0, 0, 0]], "relaxed_in": "r²SCAN", "starting_structure": "a measured one from the Crystallography Open Database"}, "ground_state": {"method": "r²SCAN", "program": "dft", "energy_above_hull_meV_per_atom": 0, "magnetic_order": "none"}, "notes_on_the_results": {"notes": ["No barrier is given for interstitial Rh, since DFT didn't settle the saddle in 10 steps from the learned potential's structure. The search ran in the learned potential PET-MAD, in a supercell of 64 atoms that repeats every 10.7 Å, with the crystal's lattice held. The interstitial is neutral, since the crystal is a metal. As the potential relaxes it in this supercell, without DFT, the interstitial can rest in several forms. Form A is a pair of Rh atoms 2.18 Å apart that share one Rh site. Form B, which is 0.05 eV higher, is at (0.00, 0.00, 0.50), with 6 Rh at 2.29 Å. In r²SCAN, form B is the lowest, and form A is 0.44 eV higher. Energies are counted from the interstitial's lowest form, and the potential's values, in the same supercell, are in brackets. Those, and the lengths of the hops, come from structures that the potential relaxed and DFT didn't. The interstitial's hop calculated in r²SCAN is one from form B to form A, in which 2 atoms move together, by 1.09 and 0.79 Å, with its saddle at 0.36 eV (0.08). DFT's steps broke off before they had settled the saddle at 0.36 eV, so that energy is only the last step's, and is no result. For the lowest interstitial, DFT's energy is that of a structure which the potential relaxed and DFT didn't. The potential's own energies, on structures that it relaxed and DFT didn't, give 0.08 eV in this supercell. Taken as they stand, DFT's give a path in all three directions at 0.44 eV. That figure comes from a run that broke down, so it is no result. In the supercell the potential has 0.08 eV for the saddle that limits its own easiest path, and on the same structures, with no atom moved, a second potential, PET-OMat, has −0.08 eV.", "The remaining notes are on the crystal's structure and ground state.", "Learned potentials relaxed some other structures of this formula and put them higher, and DFT didn't calculate them, so one may still be lower."]}, "run_times": {"this_calculation": ["The learned potential PET-MAD, relaxations and nudged elastic bands for an interstitial's hops (65 atoms, at least 1 path, minima and saddles relaxed again with 257 atoms): 1.9 min on 16 vCPUs (AMD EPYC).", "The learned potential PET-MAD, finite-difference Hessian to precondition DFT's steps, 3 runs (65 atoms): 46 to 96 s each on 4 vCPUs, summing to 3.9 min.", "r²SCAN single point, 14 runs (65 atoms, 4×4×4 k-mesh): 48 s to 10 min each on 16 vCPUs, summing to 70 min.", "Together these used 19 vCPU-hours."]}}